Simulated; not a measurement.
{"formula": "Mg2NiIr5B2", "space_group": "P4/mbm", "property": "barrier to an atom's migration", "of": {"atom": "B", "mechanism": "vacancy", "path": "the easiest"}, "method": {"name": "r²SCAN in a supercell, on paths from nudged elastic bands in the learned potential PET-OMat", "program": "The DFT code, with UPET 0.3.1 and ASE 3.30 for the paths", "known_error": ""}, "notes": ["The barrier is the least energy, above the lowest form of one isolated vacancy, at which the hops that were found join into an endless path. The energy to make the vacancy, its binding to other defects, and zero-point motion are left out.", "The supercell has 120 atoms and repeats every 8.7 Å, with the crystal's lattice held. The vacancy is neutral, since the crystal is a metal.", "The potential's own figures and the size corrections come from structures that the learned potential PET-OMat relaxed and DFT didn't. The potential was trained on PBE.", "Each energy has its own size correction, for the strain between the defect and its periodic copies, which the potential finds in a cell of 240 atoms.", "PET-OMat takes no spins as input, and learned mostly from parallel ones.", "The search follows a limited number of forms and hops, and can miss a lower path.", "Fixed settings of the search for hops, unless a run says otherwise: BFGS relaxes the defect's forms to 0.015 eV/Å or for 150 steps, whichever comes first. Each hop is first relaxed halfway along, in up to 5 of the roomiest ways past the atoms in between. Only hops that may bear on a barrier, and a few more, get a band, by one of those ways. Another way gets one only if its middle lies below that band's top, so a lower way can be missed. A band starts with 5 to 9 images between its ends, and has springs of 1 eV/Å² and the improved tangent. FIRE moves it to 0.3 eV/Å or for 25 steps, and then, with its top image climbing and looser limits for the others, to 0.04 eV/Å or for 80 steps. A band that passes a resting place is split there. A top image that hasn't settled is then moved on its own, by BFGS. A hop is given up if its ends relax to other places, if over 0.12 eV/Å is left on its top image, or if an atom jumps over 2.2 Å between images. In a larger cell BFGS relaxes each form and saddle to 0.01 eV/Å or for 110 steps, with a saddle kept from moving along its unstable mode, or along its band if none is found. It counts as lost there if its fastest atom's distance to one of its 4 nearest neighbours changes by over 0.3 Å. Any band still running 120 minutes into the search is stopped, and so is any relaxation at 180 minutes.", "Fixed settings of the denser bands in PET-OMat: up to 12 hops that still have no saddle, and may decide the easiest path or the barrier that was asked for, get such bands from two starts, and keep the lower. Those have 7 to 35 images between their ends, whatever number the run has set, and springs of 5 eV/Å². FIRE moves them whole for up to 250 steps, and only then do their top images climb, by BFGS. They are given up 220 minutes into the search, and in this potential the search's other two limits on time are 180 minutes longer than usual.", "Fixed settings of DFT's correction of a hop: it takes up to 10 quasi-Newton steps, which start from the potential's force constants and move no atom over 0.2 Å. They end once the next is predicted to change the energy by under 0.02 eV, or 0.06 after the last that is allowed, and that change is added. A saddle whose first forces reach 0.15 eV/Å (rms) is also tested by a step off it, if any step is left.", "The values leave out spin–orbit coupling.", "The remaining notes are on the crystal's structure and ground state.", "r²SCAN can give a metal moments that are too large, or that the real one lacks, and can choose the wrong order."], "caution": "The crystal's structure or ground state is in some doubt; see the notes after the results.", "values": {"barrier_eV": 2.43, "path_crosses_the_crystal": "along c", "hops_calculated_in_DFT": [{"between": "two B sites", "length_Å": 2.9, "direction": "along c", "saddle_above_the_lowest_form_eV": 2.43}], "neighbours_of_the_moving_atom": {"at_the_limiting_saddle": "3 Ir at 1.87 to 2.07 Å and 2 Mg at 2.53 Å", "nearest_other_atom_there": "Ir at 3.22 Å", "nearest_Ir_there_had_they_not_moved": "1.45 to 2.10 Å", "nearest_Ir_when_it_is_on_its_lattice_site": "6 at 2.15 to 2.22 Å"}, "size_correction_in_the_barrier_eV": -0.12, "by_the_learned_potential_alone": {"barrier_eV": 2.51, "energies_along_the_limiting_hop_without_size_correction_eV": [0.01, 0.79, 2.19, 2.63, 2.12, 0.76, 0.01], "limiting_hop_bows_by_Å": 0.3}}, "structure": {"cell": {"a": 9.326, "c": 2.904}, "sites": [["Mg", "4g", 0.1765, 0.6765, 0], ["Ni", "2a", 0, 0, 0], ["Ir", "2c", 0, 0.5, 0.5], ["Ir", "8j", 0.071, 0.2128, 0.5], ["B", "4g", 0.3729, 0.8729, 0]], "relaxed_in": "r²SCAN", "starting_structure": "a calculated one from the Materials Project"}, "ground_state": {"method": "r²SCAN", "program": "dft", "energy_above_hull_meV_per_atom": 0, "magnetic_order": "antiferromagnetic", "kind_of_order_is_decided_in_this_method": false}, "notes_on_the_results": {"notes": ["The supercell's net moment is 0.5 μB with the vacancy at rest, and 0.0 at the saddle. Each was started from one pattern of spins, and other states of the spins or orbitals, which weren't searched, could shift the barrier.", "On the potential's vacancy and saddle, r²SCAN found forces of 0.07 eV/Å (rms). Relaxing them in r²SCAN moved atoms by up to 0.05 Å. That took 1 step for the vacancy and 1 step for the saddle.", "Of 5 candidate hops, the potential has a finished band for 4. With no correction for the cell's size, it has the limiting hop's top at 2.63 eV. The lowest hops that this calculation left to the potential are one of 5.20 Å along ⟨210⟩, with its top at 3.05 eV; one of 5.95 Å, at 3.07 eV by a path that bows 2.6 Å; one of 4.44 Å, at 4.58 eV by a path that bows 2.2 Å. Those with no finished band include one of 3.35 Å along ⟨110⟩, whose roughly relaxed middle lies at 4.51 eV.", "Joining hops into one network in all three directions takes 2.98 eV, by a calculation that rests partly on structures which only the potential relaxed.", "In the supercell the potential has 2.63 eV for the saddle that limits its own easiest path, and on the same structures, with no atom moved, a second potential, MACE-MPA-0, has 2.42 eV.", "The remaining notes are on the crystal's structure and ground state.", "The magnetic order is undecided, since the lowest states are too close to rank with confidence."]}, "run_times": {"this_property": ["The learned potential PET-OMat, relaxations and nudged elastic bands for a vacancy's hops, then single points of the smaller cell in MACE-MPA-0 (119 atoms, at least 4 paths, minima and saddles relaxed again with 239 atoms): 92 min on 16 vCPUs (AMD EPYC).", "The learned potential PET-OMat, finite-difference Hessian to precondition DFT's steps, 2 runs (119 atoms): 1.9 to 2.0 min each on 4 vCPUs (AMD EPYC).", "r²SCAN single point, 4 runs (119 atoms, 54 k-points, spin-polarised): 8.1 to 13 min each on 16 vCPUs (AMD EPYC), summing to 40 min.", "Together these used 36 vCPU-hours."]}}